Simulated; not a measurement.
{"formula": "Ag4AuIn", "space_group": "Cmmm", "property": "relaxed structure and formation energy", "method": {"name": "r²SCAN", "program": "dft", "known_error": "On alloys and other crystals with few anions or none in our tests, it missed measured formation enthalpies by 0.05 eV per atom and volumes by 1.5% on average. Its competing phases and elements may have used any of our builds. Put on one zero, their energies agreed within 0.13 meV per atom in nine of ten, but about one magnetic run in fifty ended in another state."}, "notes": ["A learned potential took the relaxation's first steps, and DFT finished it. No distortion of lower symmetry was looked for, except any that an order of spins or orbitals brings, so the crystal may be unstable against one.", "The values with spin–orbit coupling rest on a further run, with no atom moved. All the others leave it out.", "The hull is built from a list of measured and predicted phases of these elements, in the same method. Most of those were relaxed by a learned potential and then loosely by DFT, which in a few left the potential's cell as it was.", "In our tests the cohesive energies of 22 transition metals missed by 0.4 eV per atom on average, and a compound carries its elements' errors in proportion.", "The states at the Fermi level are averaged over about 0.1 eV.", "A label such as Ag1 counts that element's sites, in the structure's order.", "The formation energy is relative to fcc Ag, fcc Au and tetragonal In."], "values": {"formation_energy_eV_per_atom": -0.084, "energy_above_hull_meV_per_atom": 16, "cohesive_energy_eV_per_atom": 2.97, "band_gap_eV": 0.0, "states_at_fermi_level_per_eV_per_atom": 0.27, "unenhanced_sommerfeld_coefficient_mJ_per_K2_per_mol_of_atoms": 0.65, "density_g_per_cm3": 11.41, "volume_Å3_per_atom": 18.03, "magnetic_order": "none", "formation_energy_with_spin_orbit_eV_per_atom": -0.085, "band_gap_with_spin_orbit_eV": 0.0, "states_at_fermi_level_with_spin_orbit_per_eV_per_atom": 0.28, "dimensions_of_bonding": 3, "is_polar": false, "nearest_neighbours_Å": {"Ag–Ag": 2.9, "Au–In": 2.91}, "neighbours": {"Ag1": "8 Ag (2 at 2.90 and 6 at 2.91 Å), 2 In at 3.00 Å and 2 Au at 3.00 Å [cuboctahedron]", "Ag2": "8 Ag (6 at 2.91 and 2 at 2.93 Å), 2 Au at 2.98 Å and 2 In at 2.98 Å [cuboctahedron]", "Au": "4 In at 2.91 Å and 8 Ag (4 at 2.98 and 4 at 3.00 Å) [cuboctahedron]", "In": "4 Au at 2.91 Å and 8 Ag (4 at 2.98 and 4 at 3.00 Å) [cuboctahedron]"}, "lowest_mixture_of_other_formulas": [{"formula": "Ag8Au", "space_group": "I4/mmm", "share_of_atoms": 0.75, "formation_energy_eV_per_atom": -0.03, "structure_is_from": "Alexandria"}, {"formula": "AuIn2", "space_group": "Fm-3m", "share_of_atoms": 0.25, "formation_energy_eV_per_atom": -0.312, "structure_is_from": "the Materials Project"}], "energy_above_that_mixture_meV_per_atom": 16}, "structure": {"cell": {"a": 4.11, "b": 12.815, "c": 4.107}, "sites": [["Ag", "4i", 0, 0.3296, 0], ["Ag", "4j", 0, 0.1687, 0.5], ["Au", "2a", 0, 0, 0], ["In", "2c", 0.5, 0, 0.5]], "relaxed_in": "r²SCAN", "before_relaxation": {"source": "a calculated one from the Alexandria database", "space_group": "Cmmm", "cell": {"a": 4.21, "b": 12.413, "c": 4.274}, "sites": [["Ag", "4i", 0, 0.3305, 0], ["Ag", "4j", 0, 0.1682, 0.5], ["Au", "2a", 0, 0, 0], ["In", "2c", 0.5, 0, 0.5]]}}, "notes_on_the_results": {"notes": ["Another structure of this formula, one from Alexandria in space group C2/m, lies 7 meV per atom above the crystal.", "No lower state came from starting with parallel spins."]}, "run_times": {"relaxation_and_ground_state": ["The learned potential PET-MAD, first guess at the structure, which DFT may not use (6 atoms): 10 s on 4 vCPUs (AMD EPYC).", "r²SCAN single point, 5 runs (6 atoms): from 7 s (120 k-points, spin-polarised) to 14 s (768 k-points) on 4 vCPUs, summing to 50 s.", "r²SCAN relaxation (6 atoms, 324 k-points, 7 steps): 17 s on 4 vCPUs (AMD EPYC).", "r²SCAN relaxation (6 atoms, 768 k-points, 5 steps): 8 s on 16 vCPUs (AMD EPYC).", "r²SCAN single point with band energies (6 atoms, 400 k-points, bands at 318 k-points): 9 s on 16 vCPUs (AMD EPYC).", "r²SCAN single point with density of states (6 atoms, 192 k-points, 1,536-point k-mesh for the density of states): 20 s on 4 vCPUs (Intel Xeon).", "r²SCAN+SOC single point with density of states (6 atoms, 192 k-points, 1,536-point k-mesh for the density of states): 25 s on 16 vCPUs (Intel Xeon).", "Together these used 18 vCPU-minutes."]}}